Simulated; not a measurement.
{"step": "H2* → 2 H*", "covered_by": "N*, 12 in the cell, or 9.6 a nm²", "face": "tetragonal WSi₂(112)", "about": "Part of a network of reactions for the thermal atomic layer deposition of WSi2 on itself. The slab was cut from the crystal at rev-vdW-DF2's lattice (a = 3.226, c = 7.858 Å), and is 8.4 Å thick, with its lowest 57% of atoms held and Si outermost. In rev-vdW-DF2 it had the lowest surface energy of 19 endings of 9 low-index faces that aren't polar, each in its smallest cell, at chemical potentials midway between those of the film's equilibria with its two neighbouring solids. In rev-vdW-DF2's tests of this slab with Cl, CO and an adatom, a finer k-mesh than the energies' moved an energy of adsorption by up to 0.005 eV (0.3%), a wider cell (where the site was the same) by 0.04 eV (2.4%), and more held layers by 0.09 eV (5.5%), where the percentages are of those energies' mean size. Its outer atoms shift off their symmetric places, in patterns that lie within 0.02 eV a cell of one another. The film is taken to be this form of the crystal, though it may grow in another, or be amorphous.", "method": "Plane-wave PAW DFT in our DFT code. rev-vdW-DF2 made the structures and vibrations, from starts that learned potentials proposed, and r²SCAN+rVV10, optB88-vdW and RPBE are single points on those structures. optB88-vdW is close kin to rev-vdW-DF2, so their agreement shows little. RPBE has no dispersion, so it binds large fragments too weakly, to the slab and to each other. A star marks what is adsorbed. Energies are electronic, with no zero-point energy unless they say so. PET-MAD ran with D3 dispersion. The slab is W24Si60, with its lowest 48 atoms held, in a cell of 1.24 nm² by 25 Å, with a dipole correction. Its k-mesh is 2×2 shifted for structures and 3×3 for energies, which are extrapolated from a Gaussian smearing of 0.2 eV. Each energy had a search for lower electronic states. rev-vdW-DF2's also tested for a magnet, and the other methods have spin only where it found one. In a bond or a structure the slab's atoms are marked (s) and the layer's (l), and z is from the slab's highest atom under the layer alone. Atoms count as bonded within 1.22 times the sum of their covalent radii plus 0.1 Å, and hollows of different stacking aren't told apart. Wavenumbers are with the slab held still, so by the reduced mass the stretch of a bond to one of its atoms is too low, by up to about half where that atom is much the lighter. The layer is held still too, so the stretch of a heavy atom's bond to one of its light atoms can be several times too low. The layer's copies are spectators, and whatever the equation names is added to them. Every structure has that same count, which stay whole on the slab but are arranged anew, and its energy is taken against the layer alone, as its own search arranged it, which needn't be the lowest way. What is added can squeeze the spectators into the rest of a small cell, which can cost more than on a wide face at this coverage. Only a metal atom that is added, bare or in a complex, may bond to spectators, and not if one of its ligands is their like. Any other bond to one counts as another species, and so as another step. Whether such a layer would form, or last at a process's temperature, isn't tested here. Each reactant and product is at its lowest found, in a cell of its own with the whole layer. But H2* was sought by landing the free molecule, so a lower form may lie behind a barrier. A path may pass through such a form, and the values still count from the given one.", "the_layer_alone_in_rev-vdW-DF2": {"copies_by_their_bonds": {"N to 2 Si and 1 W": 8, "N to 3 Si": 2, "N to 3 Si and 1 W": 2}, "it_rebuilds_the_face": "It moves atoms of the slab by up to about 1.2 Å."}, "search": "The learned potential PET-MAD began 18 scans and 40 guesses with the bonds half made, tried tops in 112 further arrangements of the spectators, and refined the lowest. DFT tried 2 of its lowest paths, and a lower one may exist. Moves between sites, of the spectators too, are taken to be faster than the step.", "known_errors": ["Against 15 barriers of small molecules on Ru, Rh, Ir and NiAl, derived from measurements (three are those of functionals that match molecular beams, one of them RPBE), the mean absolute error was 0.41 eV (46% of the mean size) in rev-vdW-DF2, 0.50 (55%) in r²SCAN+rVV10, 0.35 (39%) in optB88-vdW and 0.16 (18%) in RPBE. On average rev-vdW-DF2 put the 7 from the gas 0.56 eV (77%) too low, the 5 splittings on the surface 0.29 eV (31%) too low and the 3 recombinations 0.28 eV (22%) too high. In rev-vdW-DF2, 29 differences between them of over 0.2 eV (0.87 on average) were 58% off, and 86% had the right sign. So rev-vdW-DF2 missed our pass mark (0.2 eV and 25%, with differences under 50% off and 85% right in sign). RPBE met it. Trends between faces are barely tested. No measured case had a halogen, a precursor or a large ligand, or was on Mo or a silicide.", "That check is of clean faces. Among spectators only two values were checked, water's binding among O on Ru and CO's barrier to burning among O on Rh (with 0.44 of a layer, against the measured 0.5), and the mean absolute error was 0.18 eV (20% of the mean size) in rev-vdW-DF2, 0.33 (37%) in r²SCAN+rVV10, 0.18 (21%) in optB88-vdW and 0.27 (30%) in RPBE. These are too few for a pass.", "A lower arrangement may exist. A fragment that is no step's reactant has seldom had such a start.", "It found one for 1 of the 2 that had none.", "In 14 random cases with no spin in the narrower cells, VASP's r²SCAN+rVV10 gave the saddles' heights over their two ends within 0.008 eV of this program's on average (1.0% of their mean size), and 0.04 eV at worst."], "outcome": "The top is a saddle that was converged on DFT's forces, with a negative curvature along its mode. DFT relaxations from its two sides gave the structures before and after it. Those could stop at 0.05 eV/Å, so either may be a shelf and no true minimum.", "top_above_the_reactants_eV": {"covered": {"r²SCAN+rVV10": 1.19, "optB88-vdW": 1.44, "RPBE": 1.56}, "clean": {"rev-vdW-DF2": 0.65, "r²SCAN+rVV10": 0.6, "optB88-vdW": 0.72, "RPBE": 0.73}}, "top_above_the_free_molecule_eV": {"covered": {"r²SCAN+rVV10": 1.1, "optB88-vdW": 1.32, "RPBE": 1.6, "signs": "agree"}, "clean": {"rev-vdW-DF2": 0.59, "r²SCAN+rVV10": 0.55, "optB88-vdW": 0.64, "RPBE": 0.75}}, "top_above_the_products_eV": {"covered": {"rev-vdW-DF2": 3.94, "r²SCAN+rVV10": 3.91, "optB88-vdW": 4.42, "RPBE": 4.05, "range": "0.51 eV, 12% of their mean size (0.51 eV without RPBE)"}, "clean": {"rev-vdW-DF2": 1.73, "r²SCAN+rVV10": 1.92, "optB88-vdW": 1.8, "RPBE": 1.8}}, "reaction_energy_eV": {"covered": {"rev-vdW-DF2": -2.72, "r²SCAN+rVV10": -2.71, "optB88-vdW": -2.98, "RPBE": -2.48, "range": "0.50 eV, 18% of their mean size (0.27 eV without RPBE)", "signs": "agree"}, "clean": {"rev-vdW-DF2": -1.08, "r²SCAN+rVV10": -1.31, "optB88-vdW": -1.08, "RPBE": -1.06}}, "rise_of_the_top_from_the_clean_face_eV": {"r²SCAN+rVV10": 0.55, "optB88-vdW": 0.68, "RPBE": 0.85, "signs": "agree"}, "rates": {"about": "By transition-state theory, at kT/h over the highest in free energy of the top and the two sides, with no tunnelling, diffusion or count of equivalent paths. Where two fragments meet, a constant is per site, and is to be multiplied by both coverages. The adsorbate's atoms vibrate harmonically on a rigid slab, with imaginary modes and those under 50 cm⁻¹ raised to that, which understates the entropy of what is loosely bound. They leave out the layer's own vibrations and the entropy of its arrangements.", "°C": [200, 300, 400], "forward": {"rev-vdW-DF2_zero_point_change_to_the_top_eV": -0.01, "rev-vdW-DF2_prefactor_over_the_top_at_300_°C_per_s": "1.7e+11", "log10_rate_constant_per_s": {"rev-vdW-DF2": [-1.4, 0.7, 2.1], "r²SCAN+rVV10": [-1.2, 0.9, 2.3], "optB88-vdW": [-3.9, -1.3, 0.4], "RPBE": [-5.1, -2.4, -0.4], "range": [3.9, 3.3, 2.7], "range_without_RPBE": [2.7, 2.2, 1.9]}}, "backward": {"rev-vdW-DF2_zero_point_change_to_the_top_eV": -0.14, "rev-vdW-DF2_prefactor_over_the_top_at_300_°C_per_s": "1.4e+13", "log10_rate_constant_per_s": {"rev-vdW-DF2": [-27.4, -20.2, -15.2], "r²SCAN+rVV10": [-27.1, -20.0, -15.0], "optB88-vdW": [-32.6, -24.5, -18.9], "RPBE": [-28.5, -21.2, -16.0], "range": [5.5, 4.5, 3.9], "range_without_RPBE": [5.5, 4.5, 3.9]}}, "from_the_gas": {"about": "Of an ideal gas that is trapped at every collision, and then either leaves or takes this step, on 15 sites a nm². It assumes a free way to where the path begins, which may be a ready hole in the layer, so the real chance may be orders of magnitude lower.", "collisions_per_site_and_s_at_10_Pa": [57000.0, 52000.0, 48000.0], "log10_chance_per_collision_if_the_way_in_is_free": {"rev-vdW-DF2": [-13.8, -11.7, -10.2], "r²SCAN+rVV10": [-13.6, -11.5, -10.1], "optB88-vdW": [-16.0, -13.5, -11.8], "RPBE": [-18.9, -16.0, -13.9], "range": [5.3, 4.5, 3.8], "range_without_RPBE": [2.4, 2.0, 1.7]}}}, "in_rev-vdW-DF2": {"apart": {"H2*": "it lies clear of the slab", "H*": "H to 1 Si"}, "along_the_path": {"before": {"eV_against_the_top_on_the_structures_mesh": -1.08, "parting_H1–H2_Å": 0.76, "bonded": "it lies clear of the slab"}, "top": {"eV_against_the_top_on_the_structures_mesh": 0.0, "parting_H1–H2_Å": 1.1, "bonded": "H to 1 Si (×2)"}, "after": {"eV_against_the_top_on_the_structures_mesh": -1.51, "parting_H1–H2_Å": 2.43, "bonded": "H to 1 Si and 1 W; H to 1 Si"}}, "at_the_top": {"bonds_to_the_slab_Å": {"H1–Si(s)": [1.62], "H2–Si(s)": [1.68]}, "bader_charge_e": -0.41, "bader_charges_e": {"H1": -0.05, "H2": -0.36}, "work_function_eV": {"the_layer_alone": 4.88, "with_it": 4.87}, "wavenumbers_cm-1": "1310i 380 716 813 1466 1589", "to_the_nearest_spectators_Å": ["H1–N(l) 1.99", "H2–N(l) 2.66", "H2–N(l) 2.73"], "structure_Å": "H1 0.00 0.00 0.37; H2 -0.62 -0.31 1.23; Si(s) -1.43 -0.48 -0.23; N(l) 1.96 0.00 0.00; N(l) -1.53 -2.22 -0.38; N(l) -3.07 0.14 0.11"}}, "notes_on_the_results": {"doubts": ["H2*, with the layer, moves an atom of the slab by about 1.69 Å, so it doesn't simply lie on the face as that was cut.", "H*, with the layer, moves an atom of the slab by about 1.26 Å, so it doesn't simply lie on the face as that was cut."]}, "run_times": ["a search for a fragment's layers with the learned potential PET-MAD (102 atoms): 2,433 s on 16 vCPUs (AMD EPYC).", "anneals by molecular dynamics, and relaxations with a learned potential, and not DFT (96 atoms): 115 s on one shared H100.", "relaxations with a learned potential, and not DFT (96 atoms): 2 s on one shared H100.", "rev-vdW-DF2 relaxation of a slab in our DFT code, 3 runs (96 atoms): 77 to 163 s each on 16 vCPUs (AMD EPYC).", "rev-vdW-DF2 single point on a slab in our DFT code, with a search for lower electronic states, 4 runs (96 to 98 atoms): 26 to 232 s each on 16 vCPUs (AMD EPYC).", "a search for a fragment's poses with the learned potential PET-MAD (86 atoms): 230 s on 16 vCPUs (AMD EPYC).", "a search for a step's saddles with the learned potential PET-MAD, 2 runs (86 to 98 atoms): 825 to 2,588 s each on 16 vCPUs (AMD EPYC).", "a search for a fragment's poses among spectators with the learned potential PET-MAD (98 atoms): 574 s on 16 vCPUs (AMD EPYC).", "rev-vdW-DF2 search for a saddle and its ends in our DFT code, with the learned potential PET-MAD choosing the steps (98 atoms): 789 s on 16 vCPUs (Intel Xeon).", "r²SCAN+rVV10 single point on a slab in our DFT code, with a search for lower electronic states, 2 runs (96 to 98 atoms): 96 to 102 s each on 16 vCPUs (AMD EPYC).", "optB88-vdW single point on a slab in our DFT code, with a search for lower electronic states, 2 runs (96 to 98 atoms): 49 to 52 s each on 16 vCPUs (AMD EPYC, Intel Xeon).", "RPBE single point on a slab in our DFT code, with a search for lower electronic states, 2 runs (96 to 98 atoms): 42 to 99 s each on 16 vCPUs (Intel Xeon).", "rev-vdW-DF2 force constants of an adsorbate by finite differences in our DFT code (98 atoms): 185 s on 16 vCPUs (AMD EPYC)."]}